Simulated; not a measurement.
{"material": "amorphous SiO₂/largely crystalline HfO₂ with an oxide layer of 50% Lu and 50% Mo", "family": "dipole layers between amorphous silica and largely crystalline hafnia", "design": {"dopant": "Lu", "codopant": "Mo", "share": 50}, "added_cations_1e14_per_cm2": {"Lu": 3.63, "Mo": 3.63}, "method": "Learned potentials made this structure. NEP89 quenched the two films, and PET-MAD relaxed them, and then, with every mass set to 25 u, melted the middle of the stack at 5000 K, held it at 3200 K for 4.5 ps, cooled it to 1400 K in 9 ps and then to 100 K, and relaxed it. r²SCAN at 500 eV (PAW, Γ point, dipole correction) then relaxed it for up to 12 steps, towards 0.12 eV/Å. Atoms tagged 0 stayed where the potentials put them, and those tagged 2 moved as one body. The undoped stacks' and crystalline oxides' values were calculated beforehand in the DFT code, with the same PAW files. A threshold shift is the vacuum step of a blank, which is the same stack with a layer of HfO₂, less this stack's.", "check_against_measurements": "This method missed its check: for six elements, differences between mean shifts were 0.32 V off, where 0.25 was allowed and predicting no change gives 0.44. That supports a large change's direction, and not its size. The other quantities are unchecked. No measured shift was compared for Lu. No measured shift was compared for Mo.", "limits": "There is no silicon channel, gate metal or fixed charge, and the layer was put at the interface by hand. The potentials have no explicit long-range electrostatics. PET-MAD's energies favour large dipoles more than r²SCAN's do, so it probably exaggerates differences between layers. The slab's free faces can set its gap. The melt's height is fixed by an assumed volume for each oxide, which the added thickness mostly repeats.", "note": "This is one small glass. Its step scatters from glass to glass by 0.6 to 1.2 V, depending on the layer, so only the mean of many is a prediction. A state's shares are as the DFT code divides it among the atoms, and another division would give other shares.", "zero_of_the_shifts": "The blank only adds HfO₂ to HfO₂, which should shift nothing, yet its vacuum step lies 0.26 ± 0.05 V from that of the stack with no layer, for an unknown cause. So the zero of these shifts is unsure by about that much, and those from the blank were mostly more negative than the measured ones. This layer's mean shift is negative from the blank and positive from the stack with no layer, so the calculation doesn't show which way it moves a threshold.", "threshold_shift_of_all_cells_V": {"mean": -0.122, "standard_error": 0.081, "cells": 127, "mean_from_the_stack_with_no_layer": 0.147}, "r2SCAN": {"vacuum_step_hafnia_less_silica_eV": -1.819, "slab_gap_eV": 2.745, "highest_filled_state_shares": {"O": 0.89, "Si": 0.03, "Hf": 0.0, "Lu": 0.07, "Mo": 0.0}, "lowest_empty_state_shares": {"O": 0.4, "Si": 0.0, "Hf": 0.06, "Lu": 0.01, "Mo": 0.54}, "threshold_shift_V": 0.117, "largest_force_left_eV_per_angstrom": 0.072, "dopants": {"Lu": {"effective_coordination_number": 5.16, "oxygen_bond_angstrom": 2.197, "share_of_its_oxygens_on_Si": 0.39, "share_of_its_oxygens_on_Hf": 0.33}, "Mo": {"effective_coordination_number": 3.95, "oxygen_bond_angstrom": 1.775, "share_of_its_oxygens_on_Si": 0.12, "share_of_its_oxygens_on_Hf": 0.38}}, "Si_O_Si_bridges": 43, "oxygens_on_one_Si": 10, "O_O_bonds": 0}, "structure_from_the_learned_potentials": {"cell_angstrom": [10.5, 10.5, 30.0], "elements": "O O O O O Si Si Si Si O Si Si O O O O O O O O Si Si O O Si Si O O O O Si O O Si Si O O Si O O Si Si Si Si O Si O O O O O O Si Si O O O Si O O O O O Si O O O O O Si O O Hf O Hf Hf Hf Hf O O O O O O O O O O O Hf O O O O O O O O O O O O O O Hf Hf Hf O O O O O Hf Hf Hf O O O O O Hf Hf Hf Hf Hf Hf O Hf O Hf Hf O O O O O Hf Hf O O Hf O O O O Lu O O Mo Lu O O O Mo O O O O Mo O O Lu O O O Lu O Mo O O", "tags": "01101001111001001110010101100011110000111111101110000111000000000011100122111121112121122122212112121221121221212121121212212222112211112122211211111111111111111111111111", "positions_angstrom": [[1.5, 6.109, 8.693], [7.794, 1.695, 12.281], [8.594, 8.859, 11.523], [9.453, 1.032, 5.366], [0.809, 4.59, 14.926], [4.208, 8.184, 6.371], [9.647, 2.476, 6.161], [9.947, 4.214, 14.134], [1.045, 8.808, 12.792], [3.619, 9.437, 10.522], [7.258, 3.901, 9.578], [3.072, 6.487, 8.56], [7.533, 4.379, 8.062], [9.76, 4.963, 12.688], [8.498, 3.562, 5.748], [2.8, 2.696, 7.685], [3.381, 3.889, 10.745], [0.71, 3.768, 10.774], [4.704, 7.83, 12.227], [9.347, 2.106, 7.724], [7.524, 4.675, 6.476], [9.919, 4.705, 11.071], [7.769, 8.031, 7.805], [4.869, 5.236, 12.507], [6.704, 9.218, 7.835], [0.172, 6.992, 9.074], [6.728, 6.879, 13.644], [3.265, 4.152, 5.601], [8.193, 6.123, 6.092], [9.105, 8.671, 5.565], [2.087, 2.905, 11.015], [5.479, 2.8, 11.92], [2.19, 1.672, 9.933], [6.517, 1.757, 11.256], [9.963, 10.041, 5.878], [0.976, 9.902, 5.358], [5.645, 8.907, 6.65], [2.952, 1.328, 8.55], [5.8, 0.334, 11.112], [2.115, 2.291, 12.483], [5.234, 6.649, 13.188], [3.481, 7.966, 11.188], [9.792, 9.5, 10.693], [4.873, 4.178, 11.301], [9.964, 6.076, 10.206], [2.338, 2.895, 6.129], [9.311, 0.322, 9.843], [3.583, 6.795, 10.076], [5.927, 4.661, 10.143], [3.351, 7.867, 7.724], [0.69, 3.065, 5.996], [9.98, 10.101, 7.5], [4.397, 5.188, 6.239], [4.931, 10.168, 9.926], [5.874, 9.082, 9.212], [2.713, 5.243, 16.666], [5.934, 4.643, 6.036], [2.359, 10.478, 5.973], [3.961, 5.355, 7.808], [3.424, 9.337, 5.551], [2.252, 0.192, 7.605], [2.692, 1.472, 5.379], [4.458, 0.77, 8.814], [8.807, 7.499, 6.698], [10.143, 7.243, 7.561], [4.354, 6.725, 5.624], [0.159, 8.465, 9.752], [8.532, 4.071, 10.546], [6.949, 2.301, 9.779], [9.003, 0.622, 8.281], [7.481, 0.161, 7.852], [2.076, 7.859, 11.987], [3.971, 4.972, 24.213], [5.121, 3.221, 24.638], [2.712, 1.596, 20.511], [8.566, 1.236, 20.579], [2.793, 8.428, 20.498], [8.424, 9.453, 17.483], [10.371, 3.23, 24.642], [1.991, 10.272, 20.956], [6.727, 6.964, 20.958], [3.496, 3.602, 19.554], [2.679, 3.228, 24.589], [3.82, 6.415, 20.172], [5.441, 4.972, 22.824], [6.188, 2.411, 17.984], [4.602, 8.912, 19.775], [5.44, 8.474, 22.821], [10.367, 10.229, 24.637], [5.532, 7.021, 19.362], [7.925, 10.228, 24.587], [7.967, 8.477, 22.63], [5.442, 1.475, 22.819], [1.413, 6.812, 20.954], [2.676, 10.225, 24.584], [6.926, 8.566, 18.699], [8.678, 8.557, 15.773], [2.72, 1.48, 22.629], [10.312, 1.243, 19.184], [2.718, 8.479, 22.625], [7.159, 10.248, 14.019], [5.118, 10.224, 24.634], [5.116, 6.722, 24.636], [1.734, 8.393, 18.886], [0.116, 4.83, 16.845], [1.306, 10.23, 23.111], [5.439, 3.3, 19.476], [7.969, 4.976, 22.632], [10.367, 6.726, 24.638], [9.474, 8.591, 18.828], [7.924, 6.73, 24.587], [9.248, 3.149, 20.555], [6.559, 3.224, 23.112], [0.318, 7.063, 19.059], [1.309, 3.23, 23.113], [7.785, 0.533, 18.674], [0.174, 6.821, 16.994], [7.971, 1.48, 22.631], [6.839, 10.233, 20.925], [7.928, 3.228, 24.589], [8.262, 4.759, 20.222], [3.968, 8.473, 24.21], [9.219, 8.477, 24.215], [8.239, 8.504, 20.566], [6.555, 6.724, 23.113], [9.222, 4.976, 24.216], [2.674, 6.729, 24.58], [3.974, 1.474, 24.213], [8.887, 4.596, 18.121], [2.31, 4.953, 20.419], [6.557, 10.225, 23.112], [0.19, 8.479, 22.825], [9.228, 6.589, 20.356], [6.748, 3.232, 20.95], [4.87, 6.974, 17.379], [10.366, 10.294, 16.907], [9.222, 1.479, 24.216], [5.777, 10.488, 19.106], [0.192, 1.483, 22.826], [2.72, 4.974, 22.627], [1.304, 6.728, 23.109], [4.778, 10.347, 17.313], [9.43, 10.066, 21.032], [0.19, 4.978, 22.823], [2.186, 0.961, 15.906], [8.215, 8.321, 13.515], [9.685, 0.146, 14.232], [7.688, 2.02, 15.451], [3.504, 10.137, 16.009], [7.37, 3.778, 16.772], [4.385, 10.094, 14.582], [0.434, 9.971, 11.807], [5.43, 4.579, 16.1], [8.217, 1.136, 14.01], [4.675, 1.352, 20.106], [10.419, 7.909, 13.586], [6.382, 5.09, 19.028], [2.363, 1.088, 18.523], [0.759, 1.178, 17.748], [1.678, 9.657, 14.021], [1.529, 3.156, 21.038], [1.131, 1.286, 13.928], [4.185, 6.653, 14.513], [8.935, 4.595, 15.411], [1.041, 5.144, 18.861], [0.435, 8.498, 15.612], [2.638, 8.618, 16.271], [4.23, 5.863, 16.153], [0.404, 2.723, 16.993], [9.861, 2.604, 13.872]]}, "structure_after_r2SCAN": {"cell_angstrom": [10.5, 10.5, 30.0], "elements": "O O O O O Si Si Si Si O Si Si O O O O O O O O Si Si O O Si Si O O O O Si O O Si Si O O Si O O Si Si Si Si O Si O O O O O O Si Si O O O Si O O O O O Si O O O O O Si O O Hf O Hf Hf Hf Hf O O O O O O O O O O O Hf O O O O O O O O O O O O O O Hf Hf Hf O O O O O Hf Hf Hf O O O O O Hf Hf Hf Hf Hf Hf O Hf O Hf Hf O O O O O Hf Hf O O Hf O O O O Lu O O Mo Lu O O O Mo O O O O Mo O O Lu O O O Lu O Mo O O", "tags": "01101001111001001110010101100011110000111111101110000111000000000011100122111121112121122122212112121221121221212121121212212222112211112122211211111111111111111111111111", "positions_angstrom": [[1.5, 6.109, 8.693], [7.779, 1.72, 12.28], [8.681, 8.896, 11.503], [9.453, 1.032, 5.366], [0.909, 4.56, 14.821], [4.208, 8.184, 6.371], [9.647, 2.476, 6.161], [10.03, 4.195, 14.045], [1.158, 8.812, 12.724], [3.631, 9.44, 10.5], [7.254, 3.899, 9.569], [3.072, 6.487, 8.56], [7.533, 4.379, 8.062], [9.798, 4.984, 12.638], [8.498, 3.562, 5.748], [2.8, 2.696, 7.685], [3.365, 3.925, 10.71], [0.704, 3.774, 10.72], [4.843, 7.831, 12.107], [9.347, 2.106, 7.724], [7.524, 4.675, 6.476], [9.922, 4.714, 11.024], [7.769, 8.031, 7.805], [4.903, 5.232, 12.47], [6.704, 9.218, 7.835], [0.183, 7.001, 9.061], [6.846, 6.843, 13.524], [3.265, 4.152, 5.601], [8.193, 6.123, 6.092], [9.105, 8.671, 5.565], [2.085, 2.931, 10.975], [5.442, 2.79, 11.879], [2.191, 1.673, 9.93], [6.51, 1.762, 11.244], [9.963, 10.041, 5.878], [0.976, 9.902, 5.358], [5.645, 8.907, 6.65], [2.952, 1.328, 8.55], [5.812, 0.331, 11.107], [2.134, 2.34, 12.453], [5.342, 6.654, 13.082], [3.561, 7.96, 11.14], [9.874, 9.526, 10.659], [4.862, 4.179, 11.26], [9.958, 6.096, 10.184], [2.338, 2.895, 6.129], [9.358, 0.348, 9.837], [3.631, 6.773, 10.054], [5.916, 4.654, 10.108], [3.351, 7.867, 7.724], [0.69, 3.065, 5.996], [9.98, 10.101, 7.5], [4.397, 5.188, 6.239], [4.944, 10.172, 9.916], [5.884, 9.077, 9.216], [2.888, 5.256, 16.545], [5.934, 4.643, 6.036], [2.359, 10.478, 5.973], [3.961, 5.355, 7.808], [3.424, 9.337, 5.551], [2.252, 0.192, 7.605], [2.692, 1.472, 5.379], [4.458, 0.77, 8.814], [8.807, 7.499, 6.698], [10.143, 7.243, 7.561], [4.354, 6.725, 5.624], [0.217, 8.476, 9.723], [8.521, 4.088, 10.538], [6.961, 2.297, 9.771], [9.003, 0.622, 8.281], [7.481, 0.161, 7.852], [2.184, 7.826, 11.97], [4.188, 4.968, 24.053], [5.338, 3.217, 24.478], [2.901, 1.588, 20.35], [8.771, 1.236, 20.417], [2.985, 8.426, 20.331], [8.606, 9.466, 17.346], [10.588, 3.226, 24.482], [2.188, 10.266, 20.808], [6.918, 6.945, 20.8], [3.665, 3.596, 19.383], [2.896, 3.224, 24.428], [4.008, 6.413, 20.006], [5.658, 4.968, 22.664], [6.314, 2.362, 17.854], [4.791, 8.915, 19.617], [5.657, 8.47, 22.661], [10.584, 10.225, 24.476], [5.715, 7.024, 19.205], [8.143, 10.224, 24.427], [8.185, 8.473, 22.47], [5.659, 1.471, 22.659], [1.606, 6.81, 20.798], [2.893, 10.221, 24.424], [7.116, 8.579, 18.558], [8.853, 8.504, 15.685], [2.937, 1.476, 22.469], [10.527, 1.25, 19.04], [2.935, 8.475, 22.464], [7.248, 10.205, 13.998], [5.335, 10.22, 24.474], [5.333, 6.718, 24.476], [1.909, 8.396, 18.735], [0.25, 4.788, 16.741], [1.523, 10.226, 22.951], [5.602, 3.3, 19.33], [8.186, 4.972, 22.472], [10.584, 6.722, 24.478], [9.662, 8.592, 18.672], [8.141, 6.726, 24.427], [9.443, 3.159, 20.431], [6.777, 3.22, 22.952], [0.499, 7.06, 18.916], [1.527, 3.226, 22.953], [7.981, 0.551, 18.531], [0.331, 6.777, 16.877], [8.188, 1.476, 22.471], [7.034, 10.239, 20.768], [8.145, 3.224, 24.428], [8.436, 4.747, 20.073], [4.186, 8.469, 24.05], [9.436, 8.473, 24.055], [8.421, 8.505, 20.403], [6.773, 6.72, 22.952], [9.439, 4.972, 24.056], [2.892, 6.725, 24.42], [4.191, 1.47, 24.052], [9.038, 4.527, 18.002], [2.491, 4.945, 20.249], [6.774, 10.221, 22.952], [0.408, 8.475, 22.665], [9.407, 6.582, 20.195], [6.934, 3.239, 20.792], [5.068, 6.983, 17.235], [10.573, 10.277, 16.768], [9.44, 1.475, 24.056], [5.957, 10.513, 18.944], [0.409, 1.479, 22.665], [2.937, 4.97, 22.467], [1.522, 6.724, 22.948], [4.972, 10.303, 17.145], [9.622, 10.059, 20.867], [0.407, 4.974, 22.663], [2.404, 0.939, 15.796], [8.342, 8.301, 13.476], [9.774, 0.124, 14.13], [7.826, 1.969, 15.429], [3.681, 10.079, 15.861], [7.481, 3.767, 16.654], [4.537, 9.998, 14.421], [0.548, 9.974, 11.744], [5.583, 4.585, 15.916], [8.295, 1.102, 13.956], [4.866, 1.356, 19.986], [10.549, 7.898, 13.511], [6.551, 5.076, 18.845], [2.587, 1.031, 18.378], [0.983, 1.153, 17.606], [1.799, 9.658, 13.949], [1.735, 3.152, 20.888], [1.208, 1.285, 13.894], [4.319, 6.734, 14.416], [9.035, 4.582, 15.323], [1.201, 5.123, 18.721], [0.612, 8.446, 15.526], [2.814, 8.565, 16.152], [4.395, 5.879, 16.017], [0.65, 2.704, 16.845], [9.922, 2.592, 13.78]]}, "run_times": ["melt and quench of 2 cells with the learned potential PET-MAD, 64 runs (170 atoms): 2,502 to 6,261 s each on 4 vCPUs (AMD EPYC, Intel Xeon).", "r²SCAN relaxation, 128 runs (170 atoms): 121 to 1,230 s each on 16 vCPUs (AMD EPYC, Intel Xeon).", "HSE06 single point, 4 runs (170 atoms): 420 to 879 s each on 16 vCPUs (AMD EPYC)."]}